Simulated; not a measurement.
{"formula": "Zn2GaTe4", "space_group": "I-42m", "property": "electric field gradients and quadrupole couplings", "method": {"name": "r²SCAN+rVV10", "program": "dft", "known_error": "In our tests on 74 crystals, 83 quadrupole couplings of various elements lay typically 10% from the measured ones, and within 25% four times in five, though small ones can be far off."}, "notes": ["The gradients are for atoms at rest. Vzz is the tensor's principal value of largest size. A coupling is the size of eQVzz/h, for the isotope's tabulated quadrupole moment Q (Stone, IAEA, INDC(NDS)-0833, 2021).", "Spin–orbit coupling is left out, which can move the gradients at and beside Te. In our tests it moved some heavy elements' by next to nothing, and Bi's in Bi₂Se₃ by over half."], "caution": "Some of these results are doubtful; see the notes after them.", "structure": {"cell": {"a": 5.936, "c": 11.623}, "sites": [["Zn", "4d", 0, 0.5, 0.25], ["Ga", "2a", 0, 0, 0], ["Te", "8i", 0.231, 0.231, 0.3838]], "relaxed_in": "r²SCAN+rVV10", "starting_structure": "a calculated one from the Alexandria database"}, "values": {"sites": {"Zn": {"Vzz_1e21_V_per_m2": 0.1, "asymmetry": 0.0, "isotope": "67Zn", "quadrupole_coupling_size_MHz": 0.299, "highest_NQR_line_MHz": 0.09}, "Ga": {"Vzz_1e21_V_per_m2": 0.5, "asymmetry": 0.0, "Vzz_axis": "along c", "isotope": "69Ga", "quadrupole_coupling_size_MHz": 2.05, "highest_NQR_line_MHz": 1.02}, "Te": {"Vzz_1e21_V_per_m2": 18.7, "asymmetry": 0.69}}}, "ground_state": {"method": "r²SCAN+rVV10", "program": "dft", "energy_above_hull_meV_per_atom": 90, "magnetic_order": "none"}, "notes_on_the_results": {"notes": ["By Löwdin's projections, Ga's p orbital along the axis of Vzz holds 0.66 electrons, and the two across it 0.64 each on average. These counts move charge from anions to cations, so they compare only between sites with like neighbours, and to about 0.03 electron. In our tests an imbalance of under 0.2 electron followed the gradient poorly.", "At Zn and Te, a coarser mesh of k-points may change the gradient by up to a quarter, or by 0.04 × 10²¹ V/m² where it is small."]}, "run_times": {"this_property": ["r²SCAN+rVV10 single point with electric field gradients, 2 runs (7 atoms): 11 s (972 k-points) and 33 s (2,025 k-points) on 16 vCPUs.", "r²SCAN+rVV10 single point (7 atoms, 432 k-points): 47 s on 4 vCPUs (Intel Xeon).", "Together these used 15 vCPU-minutes."]}}